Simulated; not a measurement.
{"formula": "Ba4TeSeS2", "space_group": "P2/m", "property": "phonon spectrum", "method": {"name": "harmonic phonons by finite displacements in r²SCAN+rVV10", "program": "The DFT code for the forces and phonopy 4.13 for the interpolation, with our own scripts for the force constants and sums", "known_error": "In our tests of r²SCAN on insulators without moments, the highest optical frequency at Γ, without any longitudinal shift, was typically 1.3% from the measured one (91 crystals) and the entropy at 298 K 1.2% (62), with nine in ten within about 6 and 4%, but one soft polar mode was 30% too low."}, "notes": ["The force constants are from frozen waves at 8 distinct wavevectors, on a superlattice that is at least 9 Å across.", "The LO–TO splitting is from Born charges and ε∞ found by perturbation theory with r²SCAN.", "The optical frequencies at Γ are without the shift of the longitudinal modes.", "On a superlattice under 10 Å across the displacements may be off by 5% or more, since it has few of the long waves on which they rest.", "The sums over the modes are given whether or not the crystal survives to each temperature, and leave out anharmonicity and thermal expansion.", "An instability between the calculated wavevectors could be missed, as could a weak one to a uniform strain.", "The Debye temperature is that of a Debye spectrum with the same mean frequency, and can lie far from the usual one, which rests on the sound waves.", "The dispersion's lines are in the reciprocal axes of the conventional cell, and run from Γ up to the wave that doubles the primitive cell. A point with * is interpolated, which is least sure for the lowest branches, and can make a real mode imaginary. At ζ = 0 the longitudinal modes have their shift for that direction. On a superlattice under 10 Å across, a low mode with * can be off by half or more, as one was in our test of HfVGe.", "Wavevectors q are in the reciprocal axes of the conventional cell.", "The values leave out spin–orbit coupling.", "The remaining notes are on the crystal's structure and ground state.", "The gap in r²SCAN+rVV10 is typically 20 to 30% too narrow, by our tests.", "With spin–orbit coupling a gap in r²SCAN+rVV10 is usually too narrow, so it needn't be nearer the real one than the gap without."], "structure": {"cell": {"a": 8.081, "b": 4.663, "c": 8.099, "beta": 109.42}, "sites": [["Ba", "2m", 0.2521, 0, 0.7372], ["Ba", "2n", 0.2626, 0.5, 0.2683], ["Te", "1a", 0, 0, 0], ["Se", "1e", 0.5, 0.5, 0], ["S", "1f", 0, 0.5, 0.5], ["S", "1g", 0.5, 0, 0.5]], "relaxed_in": "r²SCAN+rVV10", "starting_structure": "a calculated one from the Alexandria database"}, "values": {"has_imaginary_modes": false, "highest_frequency_cm-1": 231, "optical_frequencies_at_gamma_cm-1": [53, 54, 63, 66, 82, 83, 85, 102, 103, 107, 108, 118, 119, 122, 134, 143, 151, 159, 167, 186, 195], "highest_longitudinal_frequency_at_gamma_cm-1": 231, "frequencies_at_zone_boundary_cm-1": {"q = (1/2, 0, 1/2)": [38, 38, 40, 41, 59, 61, 66, 82, 87, 95, 103, 103, 105, 107, 116, 118, 119, 124, 144, 167, 179, 187, 188, 195], "q = (0, 0, 1/2)": [48, 48, 52, 53, 57, 67, 70, 74, 83, 85, 88, 102, 105, 106, 108, 117, 126, 144, 152, 159, 160, 167, 198, 231], "q = (1/2, 0, 0)": [48, 50, 50, 51, 61, 69, 71, 73, 76, 84, 94, 103, 104, 108, 112, 118, 126, 130, 143, 164, 167, 183, 201, 216], "q = (1/2, 1/2, 1/2)": [52, 53, 53, 55, 63, 65, 84, 84, 85, 86, 103, 107, 109, 118, 118, 121, 122, 134, 150, 152, 160, 168, 192, 199], "q = (1/2, 1/2, 0)": [57, 58, 66, 66, 70, 72, 83, 86, 87, 94, 103, 104, 108, 111, 114, 119, 121, 134, 149, 152, 160, 168, 195, 202], "q = (0, 1/2, 0)": [59, 60, 63, 68, 71, 78, 79, 82, 83, 99, 104, 106, 109, 110, 115, 118, 121, 123, 152, 158, 168, 177, 186, 198], "q = (0, 1/2, 1/2)": [59, 60, 60, 66, 68, 76, 82, 85, 85, 97, 102, 108, 108, 112, 116, 116, 117, 128, 151, 159, 168, 179, 180, 197]}, "dispersion_cm-1": {"(ζ, 0, 0)": {"ζ = 0": [0, 0, 0, 53, 54, 63, 66, 82, 84, 85, 101, 107, 107, 116, 118, 121, 122, 134, 143, 157, 167, 182, 193, 221], "ζ = 1/8*": [14, 14, 20, 54, 56, 63, 65, 81, 81, 87, 102, 107, 108, 114, 117, 119, 123, 133, 143, 158, 167, 182, 194, 221], "ζ = 1/4*": [27, 28, 39, 56, 62, 62, 63, 78, 78, 89, 102, 107, 107, 109, 114, 118, 124, 131, 143, 160, 167, 183, 197, 219], "ζ = 3/8*": [39, 40, 55, 57, 58, 61, 68, 75, 79, 87, 98, 102, 107, 108, 111, 118, 125, 130, 143, 163, 167, 183, 200, 217], "ζ = 1/2": [48, 50, 50, 51, 61, 69, 71, 73, 76, 84, 94, 103, 104, 108, 112, 118, 126, 130, 143, 164, 167, 183, 201, 216]}, "(0, ζ, 0)": {"ζ = 0": [0, 0, 0, 53, 54, 63, 66, 82, 83, 85, 103, 106, 108, 115, 118, 119, 122, 134, 151, 155, 159, 186, 195, 219], "ζ = 1/8*": [18, 25, 35, 56, 61, 65, 68, 81, 83, 85, 104, 107, 108, 115, 117, 119, 119, 132, 152, 158, 159, 183, 191, 218], "ζ = 1/4*": [34, 46, 61, 63, 65, 74, 76, 77, 84, 93, 105, 106, 108, 109, 116, 116, 119, 128, 154, 156, 167, 177, 184, 213], "ζ = 3/8*": [48, 60, 67, 69, 69, 70, 78, 84, 92, 94, 102, 105, 109, 109, 115, 116, 118, 126, 153, 157, 171, 178, 179, 205], "ζ = 1/2": [59, 60, 63, 68, 71, 78, 79, 82, 83, 99, 104, 106, 109, 110, 115, 118, 121, 123, 152, 158, 168, 177, 186, 198]}, "(0, 0, ζ)": {"ζ = 0": [0, 0, 0, 53, 54, 63, 66, 82, 83, 85, 101, 103, 107, 113, 119, 122, 134, 143, 145, 151, 160, 167, 195, 231], "ζ = 1/8*": [14, 14, 19, 54, 56, 63, 65, 81, 81, 88, 102, 104, 107, 113, 118, 119, 130, 143, 149, 152, 160, 167, 195, 231], "ζ = 1/4*": [27, 28, 39, 55, 61, 63, 63, 78, 78, 90, 102, 105, 107, 108, 112, 118, 126, 144, 152, 155, 160, 167, 196, 231], "ζ = 3/8*": [39, 40, 56, 57, 58, 58, 66, 75, 80, 90, 95, 102, 105, 108, 108, 118, 126, 144, 152, 158, 160, 167, 198, 231], "ζ = 1/2": [48, 48, 52, 53, 57, 67, 70, 74, 83, 85, 88, 102, 105, 106, 108, 117, 126, 144, 152, 159, 160, 167, 198, 231]}}, "density_of_states": {"bin_width_cm-1": 20, "percent_of_modes": [0, 2, 11, 17, 12, 24, 7, 8, 7, 7, 3, 0]}, "mean_frequency_cm-1": 109, "mean_frequency_by_element_cm-1": {"Ba": 86, "Te": 94, "Se": 104, "S": 167}, "debye_temperature_of_the_mean_frequency_K": 210, "widest_gap_cm-1": 0, "zero_point_energy_meV_per_atom": 20.4, "vibrational_free_energy_meV_per_atom": {"50 K": 19, "100 K": 12, "200 K": -16, "298 K": -55, "600 K": -221, "1000 K": -501}, "vibrational_entropy_J_per_K_mol_atoms": {"50 K": 7.1, "100 K": 18.6, "200 K": 33.9, "298 K": 43.5, "600 K": 60.7, "1000 K": 73.4}, "isochoric_heat_capacity_J_per_K_mol_atoms": {"50 K": 12.4, "100 K": 20.1, "200 K": 23.5, "298 K": 24.3, "600 K": 24.8, "1000 K": 24.9}, "isochoric_specific_heat_at_298_K_J_per_g_K": 0.237, "mean_on_site_force_constant_N_per_m": {"Ba": 67, "Te": 73, "Se": 53, "S": 55}, "rms_displacement_along_one_axis_at_298_K_Å": {"Ba": 0.105, "Te": 0.103, "Se": 0.11, "S": 0.109}, "rms_displacement_along_one_axis_at_0_K_Å": {"Ba": 0.04, "Te": 0.04, "Se": 0.047, "S": 0.058}, "rms_displacement_by_axis_at_298_K_Å": {"Ba": {"a": 0.106, "b": 0.103, "c": 0.106}, "Te": {"a": 0.104, "b": 0.104, "c": 0.103}, "Se": {"a": 0.111, "b": 0.108, "c": 0.11}, "S": {"a": 0.11, "b": 0.107, "c": 0.11}}}, "ground_state": {"method": "r²SCAN+rVV10", "program": "dft", "energy_above_hull_meV_per_atom": 29, "magnetic_order": "none"}, "notes_on_the_results": {"notes": ["The zone's boundary is listed only where a wave doubles the cell. The softest mode there has 60% of its kinetic energy on Ba and 34% on Te, and moves the atoms mostly along b. Te moves furthest.", "The spectrum has no gap wider than 6 cm⁻¹."]}, "run_times": {"this_property": ["r²SCAN+rVV10 single point (8 atoms, 96 k-points): 19 s on 4 vCPUs (AMD EPYC).", "r²SCAN+rVV10 single point, 76 runs: from 7 s (8 atoms, 96 k-points) to 27 s (16 atoms, 48 k-points) on 16 vCPUs, summing to 18 min.", "r²SCAN DFPT permittivity and Born charges with their ground state (8 atoms, 54 k-points, further k-points of its own for the field's response): 29 s on 16 vCPUs (AMD EPYC).", "phonopy, phonon spectrum and thermal properties from given force constants (8 atoms): 2 s on 4 vCPUs (AMD EPYC).", "phonopy, phonon density of states from given force constants (8 atoms): 2 s on 4 vCPUs (AMD EPYC).", "phonopy, phonon dispersion from given force constants (8 atoms): 2 s on 4 vCPUs (AMD EPYC).", "Together these used 5.1 vCPU-hours."]}}